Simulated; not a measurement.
{"formula": "Bi2O3", "space_group": "P4_2/nmc", "property": "lattice thermal conductivity", "of": {"temperature_K": 300}, "method": {"name": "harmonic phonons by finite displacements in r²SCAN", "program": "Our DFT code for the forces and phonopy 4.13 for the interpolation, with our own scripts for the force constants and sums", "known_error": "In our tests of r²SCAN, 11 of 136 crystals with a measured structure had an imaginary mode, and in 7 crystals whose lowest mode was at 20i to 73i cm⁻¹, VASP's lay within 9 cm⁻¹ of it."}, "notes": ["The vibrations are calculated without spin–orbit coupling, which can shift them with such heavy atoms.", "The remaining notes are on the crystal's structure and ground state.", "A measured crystal that otherwise matches it is reported with a distortion to a lower symmetry, which the calculated one lacks.", "The gap in r²SCAN is typically 20 to 30% too narrow, by our tests.", "With spin–orbit coupling a gap in r²SCAN is usually too narrow, so it needn't be nearer the real one than the gap without."], "caution": "Some of these results are doubtful; see the notes after them.", "structure": {"origin_choice": 2, "cell": {"a": 7.762, "c": 5.665}, "sites": [["Bi", "8g", 0.25, 0.0047, 0.0062], ["O", "4d", 0.25, 0.25, 0.3517], ["O", "8f", 0.5499, 0.4501, 0.25]], "relaxed_in": "r²SCAN", "starting_structure": "a calculated one from the Open Quantum Materials Database"}, "values": {"conductivity_W_per_m_K": null}, "ground_state": {"method": "r²SCAN", "program": "our DFT code", "energy_above_hull_meV_per_atom": 13, "magnetic_order": "none"}, "notes_on_the_results": {"notes": ["No conductivity was calculated, since the Boltzmann equation needs every phonon to be real.", "There are imaginary modes at 2 of the 6 wavevectors that were calculated. The lowest calculated mode is 36i cm⁻¹ at Γ. It has 83% of its kinetic energy on Bi and 17% on O, and moves the atoms mostly perpendicular to c. O moves furthest. So the crystal would distort at 0 K, unless zero-point motion prevents it. Heat can make such a structure stable, which harmonic phonons can't show.", "The remaining notes are on the crystal's structure and ground state.", "The crystal lies 13 meV per atom above another structure of this formula, a measured one (COD 1526458) in space group P2_1/c."]}, "run_times": {"this_property": ["Our DFT code, r²SCAN single point (20 atoms, 64 k-points): 18 s on 4 vCPUs (AMD EPYC).", "Our DFT code, r²SCAN single point, 43 runs: from 9 s (20 atoms, 64 k-points) to 97 s (40 atoms, 32 k-points) on 16 vCPUs, summing to 27 min.", "Our DFT code, r²SCAN DFPT permittivity and Born charges with their ground state (20 atoms, 48 k-points, further k-points of its own for the field's response): 42 s on 16 vCPUs (Intel Xeon).", "phonopy, phonon spectrum and thermal properties from given force constants (20 atoms): 3 s on 4 vCPUs (AMD EPYC).", "phonopy, phonon density of states from given force constants (20 atoms): 2 s on 4 vCPUs (AMD EPYC).", "Together these used 7.4 vCPU-hours."]}}